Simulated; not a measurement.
{"formula": "HfP2Se6", "space_group": "R3", "property": "Bader charges", "method": {"name": "r²SCAN+rVV10, with Bader's analysis of the density", "program": "our DFT code", "known_error": "In our tests on over 100 crystals, our DFT code's and VASP's mean charges of an element differed by 0.01 e in the median, and by about 0.3 e at most, in perchlorates, where our DFT code's match a calculation with all the electrons."}, "notes": ["A Bader charge is not an oxidation state: in a salt it's usually smaller, and in an alloy it also counts how the atoms share the space.", "Our own script averages the atoms' charges, and gives any maximum of the density on a bond between two like atoms of a non-metal or metalloid to those atoms.", "The values leave out spin–orbit coupling.", "The remaining notes are on the crystal's structure and ground state.", "The gap in r²SCAN+rVV10 is typically 20 to 30% too narrow, by our tests."], "values": {"mean_charges_e": {"Hf": 2.06, "P": 0.42, "Se": -0.48}, "mean_basin_volumes_Å3": {"Hf": 13.7, "P": 14.9, "Se": 33.0}}, "structure": {"cell": {"a": 6.446, "c": 20.14}, "sites": [["Hf", "3a", 0, 0, 0], ["P", "3a", 0, 0, 0.2774], ["P", "3a", 0, 0, 0.3871], ["Se", "9b", 0.0059, 0.3609, 0.7517], ["Se", "9b", 0.0091, 0.6427, 0.5801]], "relaxed_in": "r²SCAN+rVV10", "starting_structure": "a calculated one from the Open Quantum Materials Database"}, "ground_state": {"method": "r²SCAN+rVV10", "program": "our DFT code", "energy_above_hull_meV_per_atom": 0, "magnetic_order": "none"}, "run_times": {"this_property": ["Our DFT code, r²SCAN+rVV10 single point with Bader charges (9 atoms, 196 k-points): 46 s on 4 vCPUs (AMD EPYC)."]}}